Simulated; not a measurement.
{"formula": "Ag(C8H6ON4S)(PF6)", "space_group": "Cm", "property": "relaxed structure and formation energy", "method": {"name": "r²SCAN+rVV10", "program": "dft", "known_error": "On molecular and organic crystals with hydrogen in our tests, none with a Hubbard U, it put 14 formation energies 0.1 eV per atom below their measured enthalpies, and made volumes 5% too small, on average. Its competing phases and elements may have used one too. Put on one zero, their energies agreed within 0.13 meV per atom in nine of ten, but about one magnetic run in fifty ended in another state."}, "notes": ["The hull is built from a list of measured and predicted phases of these elements, in the same method. Most of those were relaxed by a learned potential and then loosely by DFT, which in a few left the potential's cell as it was.", "In our tests the cohesive energies of 22 transition metals missed by 0.4 eV per atom on average, and a compound carries its elements' errors in proportion.", "The formation energy leaves out zero-point energy, which matters with so much hydrogen.", "An organic compound can lie far above the hull and still keep, since its bonds change only over high barriers.", "A label such as C1 counts that element's sites, in the structure's order.", "Our list of phases has no other structure of this formula, so none was compared.", "r²SCAN+rVV10 puts Cu's and Ag's filled d levels too high, so such a compound's gap is typically 0.6 to 1.1 eV too narrow, and can close."], "structure": {"cell": {"a": 10.909, "b": 10.077, "c": 5.78, "beta": 112.08}, "sites": [["Ag", "2a", 0.0039, 0, 0.0064], ["C", "4b", 0.1437, 0.289, 0.1065], ["C", "4b", 0.1743, 0.177, 0.7881], ["C", "4b", 0.251, 0.368, 0.1247], ["C", "4b", 0.2838, 0.2548, 0.8152], ["P", "2a", 0.4256, 0, 0.4428], ["O", "2a", 0.9599, 0, 0.418], ["N", "4b", 0.1065, 0.1915, 0.9366], ["N", "4b", 0.3223, 0.3498, 0.9866], ["H", "4b", 0.0879, 0.3028, 0.2255], ["H", "4b", 0.1406, 0.1018, 0.645], ["H", "4b", 0.3422, 0.2385, 0.7019], ["S", "2a", 0.814, 0, 0.3579], ["F", "2a", 0.2691, 0, 0.3987], ["F", "2a", 0.3885, 0, 0.1462], ["F", "2a", 0.4623, 0, 0.7394], ["F", "2a", 0.5818, 0, 0.4892], ["F", "4b", 0.4262, 0.161, 0.4415]], "relaxed_in": "r²SCAN+rVV10", "before_relaxation": {"source": "a measured one from the Crystallography Open Database", "space_group": "Cm", "cell": {"a": 11.077, "b": 10.226, "c": 6.02, "beta": 112.15}, "sites": [["Ag", "2a", 0, 0, 0], ["C", "4b", 0.1479, 0.289, 0.0969], ["C", "4b", 0.174, 0.1769, 0.7923], ["C", "4b", 0.2498, 0.3691, 0.1072], ["C", "4b", 0.2799, 0.2558, 0.8097], ["P", "2a", 0.4267, 0, 0.4434], ["O", "2a", 0.9527, 0, 0.3994], ["N", "4b", 0.1107, 0.1902, 0.9389], ["N", "4b", 0.3179, 0.3522, 0.9696], ["H", "4b", 0.1045, 0.3034, 0.2002], ["H", "4b", 0.147, 0.1128, 0.6739], ["H", "4b", 0.3245, 0.2409, 0.7085], ["S", "2a", 0.8072, 0, 0.3256], ["F", "2a", 0.2756, 0, 0.3978], ["F", "2a", 0.3934, 0, 0.1647], ["F", "2a", 0.457, 0, 0.721], ["F", "2a", 0.5763, 0, 0.4923], ["F", "4b", 0.4264, 0.1554, 0.4423]]}}, "values": {"formation_energy_eV_per_atom": -0.71, "energy_above_hull_meV_per_atom": 268, "cohesive_energy_eV_per_atom": 4.74, "band_gap_eV": 1.5, "gap_is_direct": true, "least_direct_gap_eV": 1.5, "density_g_per_cm3": 2.59, "volume_Å3_per_atom": 10.51, "magnetic_order": "none", "dimensions_of_bonding": 2, "is_polar": true, "nearest_neighbours_Å": {"C–H": 1.08, "C–N": 1.32, "O–S": 1.5, "P–F": 1.61, "Ag–N": 2.34}, "neighbours": {"Ag": "4 N (2 at 2.34 and 2 at 2.46 Å) and 1 O at 2.60 Å", "C1, C2 and C4": "1 H at 1.08 to 1.09 Å, 1 N at 1.33 to 1.34 Å and 1 C at 1.39 Å (N–C–C 119 to 122°)", "C3": "1 N at 1.32 Å, 1 C at 1.39 Å (N–C–C 123°) and 1 S at 1.83 Å", "P": "6 F (2 at 1.61, 3 at 1.62 and 1 at 1.63 Å)", "O": "1 S at 1.50 Å and 1 Ag at 2.60 Å (S–O–Ag 110°)", "N1 and N2": "2 C at 1.32 to 1.34 Å (117 to 118° apart) and 1 Ag at 2.34 to 2.46 Å", "H1, H2 and H3": "1 C at 1.08 to 1.09 Å", "S": "1 O at 1.50 Å and 2 C at 1.83 Å", "F1, F2, F3, F4 and F5": "1 P at 1.61 to 1.63 Å"}, "lowest_mixture_of_other_formulas": [{"formula": "PNH3F5", "space_group": "P2_1/c", "share_of_atoms": 0.357, "formation_energy_eV_per_atom": -1.989, "structure_is_from": "the Materials Project"}, {"formula": "C", "share_of_atoms": 0.259}, {"formula": "NH4HF2", "space_group": "Pmna", "share_of_atoms": 0.143, "formation_energy_eV_per_atom": -1.183, "structure_is_from": "the Materials Project"}, {"formula": "N2", "space_group": "P4_2/mnm", "share_of_atoms": 0.071, "formation_energy_eV_per_atom": -0.047, "structure_is_from": "the Materials Project"}, {"formula": "C3H3O3N3", "space_group": "C2/c", "share_of_atoms": 0.071, "formation_energy_eV_per_atom": -0.711, "structure_is_from": "the Materials Project"}, {"formula": "AgS2", "space_group": "Pa-3", "share_of_atoms": 0.036, "formation_energy_eV_per_atom": -0.093, "structure_is_by_analogy": true}, {"formula": "Ag2S", "space_group": "P2_1/c", "share_of_atoms": 0.036, "formation_energy_eV_per_atom": -0.107, "structure_is_from": "the Materials Project"}, {"formula": "CO2", "space_group": "Pa-3", "share_of_atoms": 0.027, "formation_energy_eV_per_atom": -1.384, "structure_is_from": "the Materials Project"}], "energy_above_that_mixture_meV_per_atom": 268}, "measured": ["Measured at an unlisted temperature: a = 11.077 Å, b = 10.226 Å, c = 6.020 Å and β = 112.15° (Inorganic Chemistry, 2010; COD 4314415). The relaxed volume is 6.8% smaller. In the measured cell, the relaxed fractional coordinates put every atom but H within 0.15 Å of its measured place, and every H within 0.26 Å. A measured place of H is often rough, above all where it was found with X-rays, which hardly see H and put it too near the atom that it is bonded to. One P atom's 6 nearest F in the measured crystal lie at a mean of 1.58 Å, and in the relaxed one the same atoms lie at a mean of 1.62 Å. Either the calculation or the measurement may be at fault, since published coordinates are often much less sure than the cell.", "Measured: volume 11.28 Å³/atom (273 K, diffraction)."], "notes_on_the_results": {"notes": ["DFT reaches this structure both by itself and after a learned potential has taken the relaxation's first steps. No distortion of lower symmetry was looked for, except any that an order of spins or orbitals brings, so the crystal may be unstable against one.", "Its volume ends 7% smaller than in the measured structure from which it began. The calculation leaves out thermal and zero-point expansion.", "The strongest bonds, judged by their lengths, form layers and separate PF₆ groups, and the shortest contact between those is O–H at 2.17 Å. That joins two of one kind of part, and not parts of different kinds. Between atoms other than H it is F–F at 2.76 Å.", "The formation energy is relative to fcc Ag, graphite, black P (measured enthalpies usually start from red P or else from white P, which lies higher), O₂ molecules, N₂ molecules, H₂ molecules, orthorhombic S₈ and F₂ molecules.", "No moments survive from a start with parallel spins.", "The band gap is direct, at the zone-boundary point k = (0, 0, 0.5). Here k is in the reciprocal axes of the conventional cell."]}, "run_times": {"relaxation_and_ground_state": ["The learned potential PET-MAD, first guess at the structure, which DFT may not use (28 atoms): 26 s on 4 vCPUs (AMD EPYC).", "r²SCAN+rVV10 single point, 2 runs (28 atoms, 32 k-points, spin-polarised): 13 s each on 16 vCPUs (AMD EPYC).", "r²SCAN+rVV10 relaxation, 5 runs (28 atoms): from 8 s (36 k-points, 2 steps) to 25 s (24 k-points, 10 steps) on 16 vCPUs (AMD EPYC), summing to 94 s.", "r²SCAN+rVV10 single point with band energies, 3 runs (28 atoms, 36 k-points): from 10 s (bands at 18 k-points) to 21 s (bands at 88 k-points) on 16 vCPUs (AMD EPYC), summing to 47 s.", "Together these used 46 vCPU-minutes."]}}